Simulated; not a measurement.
{"formula": "CoNiSi4", "space_group": "P4/mmm", "property": "vacancy", "of": {"defect": "Si vacancy", "charge": 0}, "method": {"name": "r²SCAN supercell, relaxed in a fixed cell", "program": "dft", "known_error": "In 25 pure metals the vacancy's energy was 0.3 eV from the measured one on average and up to 1.1 eV off; no alloy or metallic compound was checked, and of magnetic compounds only two oxides, whose O vacancies were 0.3 and 0.9 eV too high."}, "notes": ["It is in a supercell of 60 atoms that repeats every 10.0 Å.", "In the compound the chemical potential of Si is at most its element's, and wherever it is lower, the vacancy costs less by as much."], "structure": {"cell": {"a": 3.773, "c": 5.33}, "sites": [["Co", "1a", 0, 0, 0], ["Ni", "1d", 0.5, 0.5, 0.5], ["Si", "4i", 0, 0.5, 0.2458]], "relaxed_in": "r²SCAN", "starting_structure": "an ordered model of a disordered alloy, made by putting other elements into a structure from the Materials Project or the Crystallography Open Database and relaxing it with the learned potential PET-OMat"}, "values": {"formation_energy_with_its_atom_put_in_its_element_eV": 2.17, "the_same_with_no_atom_moved_eV": 2.32, "element_as": "Si (space group Fd-3m)", "change_of_net_moment_muB": 0.0}, "ground_state": {"method": "r²SCAN", "program": "dft", "energy_above_hull_meV_per_atom": 0, "magnetic_order": "none"}, "notes_on_the_results": {"notes": ["Relaxing moves the nearest atoms: 2 Co by 0.07 Å inwards on average; 2 Ni by 0.08 Å inwards on average; 6 Si by 0.03 Å outwards on average.", "A learned potential (PET-OMat) gave DFT its first guess, and found no other low minimum by pushing the atoms around this vacancy."]}, "run_times": {"this_property": ["The learned potential PET-OMat, relaxations of a supercell with a vacancy (59 atoms, 1 defect position): 29 s on 16 vCPUs (AMD EPYC).", "r²SCAN relaxation in a fixed cell, 2 runs (3×3×3 k-mesh, 4 steps): 37 s (59 atoms) and 40 s (60 atoms) on 16 vCPUs (AMD EPYC).", "r²SCAN single point, 4 runs (59 atoms): from 35 s (3×3×3 k-mesh) to 2.3 min (192 k-points) on 16 vCPUs (AMD EPYC), summing to 4.9 min.", "r²SCAN single point, 2 runs (6 atoms): 5 s (270 k-points) and 9 s (1,920 k-points) on 4 vCPUs (AMD EPYC).", "Together these used 1.8 vCPU-hours.", "Its runs, timed or not, include those on the perfect crystal, but not any shared ones behind its element's energy."]}}